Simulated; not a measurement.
{"formula": "ZnSb", "space_group": "Pbca", "property": "relaxed structure and ground state", "method": {"name": "LAK", "program": "VASP 6.6.1", "in_general": "The crystal is relaxed with density functional theory in VASP, a plane-wave PAW code, using LAK, a meta-GGA functional, with spin. DFT starts from a learned potential's guess (PET-MAD or PET-OMat) where that lies near the starting structure, and from the starting structure too where the guess goes far. A few collinear magnetic orders are tried wherever a moment survives, and the relaxation keeps the starting symmetry unless such an order lowers it. All this is at 0 K, for perfectly ordered crystals, without zero-point energy, spin–orbit coupling, a Hubbard U or long-range dispersion forces. VASP gives the energies, forces and stresses, and our own optimiser moves the atoms and the cell, with the stress corrected for the finite cutoff."}, "values": {"volume_Å3_per_atom": 26.48, "density_g_per_cm3": 5.87, "formation_energy_eV_per_atom": -0.086, "band_gap_eV": 0.36, "least_direct_gap_eV": 0.6, "magnetic_order": "none"}, "structure": {"cell": {"a": 6.394, "b": 7.909, "c": 8.379}, "sites": [["Zn", "8c", 0.0349, 0.1034, 0.1276], ["Sb", "8c", 0.1392, 0.5821, 0.8926]], "relaxed_in": "LAK", "starting_structure": "a measured one from the Crystallography Open Database", "before_relaxation": {"space_group": "Pbca", "cell": {"a": 6.218, "b": 7.741, "c": 8.115}, "sites": [["Zn", "8c", 0.0461, 0.1115, 0.1327], ["Sb", "8c", 0.142, 0.5841, 0.8917]]}}, "measured": ["Measured at an unlisted temperature: a = 6.218 Å, b = 7.741 Å and c = 8.115 Å (Wyckoff, Crystal Structures, volume 1, 1963; COD 9008882). The relaxed volume is 8.5% larger. In the measured cell, the relaxed fractional coordinates put every atom within 0.11 Å of its measured place."], "notes_on_the_results": {"notes": ["Relaxed ZnSb: space group Pbca, 16 atoms in the primitive cell, 26.48 Å³ per atom, 5.87 g/cm³", "Neighbours: Zn has 1 Zn at 2.73 Å and 4 Sb at 2.73 to 2.93 Å. Sb has 4 Zn at 2.73 to 2.93 Å and 1 Sb at 2.84 Å.", "Formation energy: −0.086 eV per atom, from hcp Zn (space group P6_3/mmc) and rhombohedral Sb (space group R-3m).", "Magnetism: no moments survive from a start with parallel spins.", "Band gap (LAK): 0.36 eV, indirect, from a point near k = (0.43, 0, 0) to a point near k = (0, 0, 0.4). The least direct gap is 0.60 eV, at a point near k = (0.46, 0, 0). Here k is in the reciprocal axes of the conventional cell."]}, "run_times": {"this_calculation": ["VASP, LAK single point (16 atoms, 3×3×3 k-mesh, spin-polarised, light settings): 14 min on 4 vCPUs (AMD EPYC).", "VASP, LAK single point, 2 runs (16 atoms): 6.5 min (48 k-points) and 8.3 min (64 k-points) on 16 vCPUs (Intel Xeon).", "The learned potential PET-OMat, finite-difference Hessian to precondition DFT's relaxation (16 atoms): 10 s on 4 vCPUs (Intel Xeon).", "VASP, LAK relaxation (16 atoms, 24 k-points, 10 steps): 33 min on 16 vCPUs (Intel Xeon).", "VASP, LAK single point with band energies (16 atoms, 48 k-points, bands at 128 k-points): 36 min on 16 vCPUs (Intel Xeon).", "Together these used 23 vCPU-hours."]}}